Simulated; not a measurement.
{"formula": "Zr4AuGaN2", "space_group": "P-6m2", "property": "electric field gradients and quadrupole couplings", "method": {"name": "r²SCAN", "program": "dft", "known_error": "These runs use's own PAW data, which differ from the ground state's."}, "notes": ["The gradients are for atoms at rest. Vzz is the tensor's principal value of largest size. A coupling is the size of eQVzz/h, for the isotope's tabulated quadrupole moment Q (Stone, IAEA, INDC(NDS)-0833, 2021). A site's number counts its element's sites in the structure's order.", "Spin–orbit coupling is left out, which can move the gradients at and beside Au. In our tests it moved some heavy elements' by next to nothing, and Bi's in Bi₂Se₃ by over half.", "At Zr1, Zr2, Ga and N, a coarser mesh of k-points may change the gradient by up to a quarter, or by 0.04 × 10²¹ V/m² where it is small."], "structure": {"cell": {"a": 3.287, "c": 13.953}, "sites": [["Zr", "2g", 0, 0, 0.3405], ["Zr", "2h", "1/3", "2/3", 0.1608], ["Au", "1a", 0, 0, 0], ["Ga", "1d", "1/3", "2/3", 0.5], ["N", "2i", "2/3", "1/3", 0.2497]], "relaxed_in": "r²SCAN", "starting_structure": "a calculated one from the Open Quantum Materials Database"}, "values": {"sites": {"Zr1": {"Vzz_1e21_V_per_m2": 1.98, "asymmetry": 0.0, "isotope": "91Zr", "quadrupole_coupling_size_MHz": 8.43, "highest_NQR_line_MHz": 2.53}, "Zr2": {"Vzz_1e21_V_per_m2": 3.06, "asymmetry": 0.0, "isotope": "91Zr", "quadrupole_coupling_size_MHz": 13.0, "highest_NQR_line_MHz": 3.91}, "Au": {"Vzz_1e21_V_per_m2": -51.5, "asymmetry": 0.0, "Vzz_axis": "along c", "isotope": "197Au", "quadrupole_coupling_size_MHz": 682, "highest_NQR_line_MHz": 341}, "Ga": {"Vzz_1e21_V_per_m2": -16.5, "asymmetry": 0.0, "isotope": "69Ga", "quadrupole_coupling_size_MHz": 68.1, "highest_NQR_line_MHz": 34.1}, "N": {"Vzz_1e21_V_per_m2": -0.44, "asymmetry": 0.0, "isotope": "14N", "quadrupole_coupling_size_MHz": 0.219, "highest_NQR_line_MHz": 0.164}}}, "ground_state": {"method": "r²SCAN", "program": "dft", "energy_above_hull_meV_per_atom": 93, "magnetic_order": "none"}, "notes_on_the_results": {"notes": ["By Löwdin's projections in the DFT code, Au's d orbitals hold 9.56 electrons, and dxy + dx²−y² − (dxz + dyz)/2 − dz² is +0.09, with z along the axis of Vzz. These counts move charge from anions to cations, so they compare only between sites with like neighbours, and to about 0.03 electron. A positive imbalance makes Vzz more positive, but uneven p orbitals, which aren't counted, often outweigh it.", "The gradient at Au is less sure than the known error says. Those of linear gold(I) were 11 to 38% too small, and those of square-planar gold(III) up to 1.9 mm/s off, most of all where the measured one is near zero."]}, "run_times": {"this_property": ["r²SCAN single point with electric field gradients (8 atoms, 3,750 k-points): 93 s on 4 vCPUs (Intel Xeon).", "r²SCAN single point with electric field gradients on a coarser k-mesh as a check (8 atoms, 1,805 k-points): 35 s on 4 vCPUs (Intel Xeon).", "r²SCAN single point (8 atoms, 900 k-points): 17 s on 4 vCPUs (AMD EPYC).", "Together these used 9.7 vCPU-minutes."]}}